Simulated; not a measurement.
{"formula": "BaAu2SbAs", "space_group": "P2_1/m", "property": "Mössbauer parameters", "of": {"nucleus": "121Sb"}, "method": {"name": "r²SCAN+rVV10", "program": "dft", "known_error": "In our tests its isomer shifts missed 16 measured ones by 0.5 mm/s on average, and its quadrupole couplings missed 83 measured ones of various elements, three of them Sb's, by 10% in the median."}, "notes": ["The parameters are for atoms at rest. Velocities are for the γ ray of 37.13 keV. The coupling is eQVzz, for the ground level's tabulated quadrupole moment Q of −543 mb (Stone, IAEA, INDC(NDS)-0833, 2021).", "The isomer shift is against InSb, from the density at the nucleus by a straight line that is fitted to the measured shifts of 16 sites. In our tests that line put InSb itself at +0.47 mm/s, and not at zero. How well it ranks similar crystals hasn't been tested.", "Spin–orbit coupling is left out, which can move the gradients at and beside Au and Sb. In our tests it moved some heavy elements' by next to nothing, and Bi's in Bi₂Se₃ by over half."], "structure": {"cell": {"a": 4.886, "b": 4.757, "c": 10.537, "beta": 91.39}, "sites": [["Ba", "2e", 0.2377, 0.25, 0.2618], ["Au", "2e", 0.2527, 0.25, 0.6066], ["Au", "2e", 0.8121, 0.25, 0.0018], ["Sb", "2e", 0.3048, 0.25, 0.869], ["As", "2e", 0.7495, 0.25, 0.5012]], "relaxed_in": "r²SCAN+rVV10", "starting_structure": "a calculated one from the Open Quantum Materials Database"}, "values": {"sites": {"Sb": {"isomer_shift_mm_per_s": 0.22, "quadrupole_coupling_mm_per_s": 2.93, "Vzz_1e21_V_per_m2": -6.69, "asymmetry": 0.62, "Vzz_axis": "along a"}}}, "ground_state": {"method": "r²SCAN+rVV10", "program": "dft", "energy_above_hull_meV_per_atom": 0, "magnetic_order": "none"}, "notes_on_the_results": {"notes": ["By Löwdin's projections, Sb's valence shell holds 1.65 s and 3.71 p electrons, of which the p orbital along the axis of Vzz holds 1.28 electrons, and the two across it 1.22 each on average. These counts move charge from anions to cations, so they compare only between sites with like neighbours, and to about 0.03 electron. In our tests an imbalance of under 0.2 electron followed the gradient poorly. In a few test crystals an s electron was worth about −19 mm/s of shift, and a p electron +1."]}, "run_times": {"this_property": ["r²SCAN+rVV10 single point with electric field gradients, 2 runs (10 atoms): 30 s (770 k-points) and 45 s (1,620 k-points) on 16 vCPUs (AMD EPYC).", "r²SCAN+rVV10 single point (10 atoms, 360 k-points): 27 s on 16 vCPUs (AMD EPYC).", "Together these used 27 vCPU-minutes."]}}